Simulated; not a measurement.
{"formula": "NaMnCm3Ti3O12", "space_group": "P1", "property": "magnetic ordering temperature, exchange couplings and magnons", "method": {"name": "r²SCAN linear response, with a classical Monte Carlo", "program": "The DFT code and UppASD 6.0.2", "known_error": "On insulators it came within a fifth of the measured ordering temperature for 10 of 16 in our first test, but within a quarter for only 3 of 11 in a second, where it gave 0.5 to 5 times the measured one."}, "notes": ["These values belong to the calculated collinear order, which may well not be the real one, and another order would have others.", "The spins are turned slightly, with all the electrons free to relax, and the energy is mapped on E = −Σ J e·e over pairs of unit vectors, so a positive J favours parallel spins.", "The response is on a k-mesh of 72 points, with 412 empty bands and a smearing of 0.05 eV.", "The response leaves out the U with which the crystal was relaxed.", "The Curie–Weiss temperature is much rougher than an ordering temperature, and can have the wrong sign where couplings compete.", "For Cr, Mn, Fe and Ni, r²SCAN's couplings are about 1.1 to 1.7 times too strong (judging by Alaei et al., arXiv:2504.15764). Classical spins order too low, which partly hides that in the temperature.", "An element's sites are numbered as they come in the structure.", "The remaining notes are on the crystal's structure and ground state.", "One compound that might be among its lowest competing phases, Na₅Mn₆Cm₁₁Ti₁₀O₄₈ (structure by analogy, space group P1, with 80 atoms in its primitive cell), went uncalculated, so the energy above the hull may be too low.", "Nearly all the compounds of Cm from which the hull is built are copies of like elements' compounds, so a missing competing phase is likelier than usual.", "In our tests on oxides, the gap in r²SCAN with a U missed measured ones by 0.5 eV on average, and was about as often too wide as too narrow.", "r²SCAN+U can choose the wrong magnetic order, or give one to a crystal that really has none."], "caution": "Some of these results are doubtful; see the notes after them.", "values": {"neel_temperature_K": null}, "structure": {"cell": {"a": 5.421, "b": 5.623, "c": 7.787, "alpha": 89.95, "beta": 90.09, "gamma": 90.09}, "sites": [["Na", "1a", -0.0004, 0.0163, 0.006], ["Mn", "1a", 0.5057, 0.9896, 0.243], ["Cm", "1a", 0.016, 0.9274, 0.4897], ["Cm", "1a", 0.4903, 0.4296, 0.4943], ["Cm", "1a", 0.5199, 0.5479, 0.008], ["Ti", "1a", 0.0085, 0.4713, 0.7501], ["Ti", "1a", 0.0028, 0.4785, 0.2384], ["Ti", "1a", 0.5192, 0.986, 0.7604], ["O", "1a", 0.0911, 0.4566, 0.9961], ["O", "1a", 0.1955, 0.2064, 0.3106], ["O", "1a", 0.208, 0.2036, 0.6946], ["O", "1a", 0.2841, 0.6932, 0.7004], ["O", "1a", 0.2889, 0.6769, 0.2977], ["O", "1a", 0.415, 0.9554, 0.9839], ["O", "1a", 0.5968, 0.0122, 0.5146], ["O", "1a", 0.6988, 0.2893, 0.7937], ["O", "1a", 0.6999, 0.3094, 0.216], ["O", "1a", 0.7836, 0.7692, 0.7946], ["O", "1a", 0.814, 0.7658, 0.2105], ["O", "1a", 0.9143, 0.5085, 0.5083]], "relaxed_in": "r²SCAN+U (U = 1.7 eV on Mn and 1.4 eV on Ti)", "starting_structure": "a guess, made by putting other elements into another crystal's structure, with its cell estimated from like compounds, by learned potentials and a fit to DFT's volumes"}, "ground_state": {"method": "r²SCAN+U", "program": "dft", "energy_above_hull_meV_per_atom": 11, "magnetic_order": "antiferromagnetic"}, "notes_on_the_results": {"notes": ["Because of the f moments of Cm, none of the figures below is given as a value.", "In this calculation it is an insulator. Its spins are Mn 4.94, Cm1 6.98, Cm2 6.98 and Cm3 6.98 μB, with what they induce around them. Spin–orbit coupling is left out, and the functional describes the f moments of Cm badly, so what follows may be far from the truth.", "The chief couplings in meV, each with the first atom's number of such neighbours and how their spins lie: Mn–Cm3 −19.1 (1 at 3.09 Å, opposed), −4.9 (1 at 3.63 Å, parallel); Mn–Cm2 −13.8 (1 at 3.16 Å, opposed), −2.8 (1 at 3.71 Å, parallel); Mn–Cm1 −9.5 (1 at 3.30 Å, opposed), −7.9 (1 at 3.38 Å, opposed); Cm1–Cm2 −2.7 (2 at 3.81 Å, half opposed); Mn–Mn −1.6 (2 at 7.79 Å, parallel). They are chosen by strength, number and nearness, and the strongest left out is Cm2–Cm3 −2.9 (1 at 3.85 Å, opposed).", "All of one atom's couplings add up to: Mn +44.4, Cm1 +18.6, Cm2 +15.7, Cm3 +19.7 meV. In such a sum each counts as positive where it favours this order. The model fades them out between 7 and 14 Å, and each sum is of the faded ones, though the chief couplings are given whole. In the model, parallel spins lie 32 meV per spin above this order, with the structure held.", "Cooled in UppASD, the model ends in a spiral or canted state, 0.42 meV per spin below this order. That gain is 3.3% of the cooled state's energy. In that state the Mn–Cm3 pairs at 3.63 Å that are parallel in this order have a mean cosine of −0.32, and the Cm2–Cm3 pairs at 3.85 Å that are opposed in this order have a mean cosine of −0.04.", "In a classical Monte Carlo (UppASD) the cooled state orders at 23 K, against 119 K in mean field. That state isn't the collinear order that was calculated. Couplings from small turns may not hold so far from the calculated order, so they suggest only that turning some spins would lower it. The Curie–Weiss temperature is −126 K for these classical spins.", "With the same couplings, quantum spins that all had one S would have mean-field and Curie–Weiss temperatures (S + 1)/S times as large as these classical ones. But the model's moments differ in size, and if the real spins do too, no such factor holds."]}, "run_times": {"this_property": ["r²SCAN single point (40 atoms, 36 k-points, spin-polarised, light settings): 43 s on 16 vCPUs (Intel Xeon).", "r²SCAN single point with exchange couplings (40 atoms, 72 k-points, spin-polarised): 79 min on 32 vCPUs (Intel Xeon).", "UppASD, classical Heisenberg Monte Carlo temperature scan with the model's ground state (8 spins and 754 couplings per cell, supercells of some thousands of spins): 56 s on 16 vCPUs (AMD EPYC).", "Together these used 43 vCPU-hours."]}}